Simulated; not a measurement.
{"property": "core-level binding energies and their shifts (XPS)", "surface": "amorphous HfO₂ with 6.7 OH per nm²", "species": "PH3 (phosphine), adsorbed whole. Its P is bonded to 1 Hf of the surface.", "structure_from": "r²SCAN+rVV10 in our DFT code relaxed it, after a search with a learned potential. It's the lowest structure found in which the adsorbate stays whole, and its reactions, which may lead lower, weren't searched for. In that functional it lies at -0.59 eV from the clean slab and the free adsorbate.", "series": ["Core levels after adsorption of the hydrides of Si, P, S and Cl on amorphous HfO₂ with 6.7 OH per nm², changing the element", "Core levels after adsorption of the hydrides of group 15 on amorphous HfO₂ with 6.7 OH per nm², changing the element", "Core levels after adsorption of the compounds MH3 on amorphous HfO₂ with 6.7 OH per nm², changing the central atom M", "Core levels after adsorption of PH3 on hydroxylated amorphous oxides, changing the oxide", "Core levels after adsorption of PH3 on hydroxylated HfO₂, changing its form and face", "Core levels after adsorption of PH3 on amorphous HfO₂, changing how the surface is ended"], "slab": "The slab was cut from a glass that the learned potential PET-MAD-S 1.6 quenched from the melt, and that r²SCAN+rVV10 relaxed to zero stress. Its lower part is held, and carries three split water molecules. That potential placed the water, and annealed the slab, and r²SCAN+rVV10 then chose among several forms. Here its cell has 63 O, 28 Hf, 17 H and P in all, on 1.19 nm², which makes 0.84 of the added species per nm². This is one patch of 1.2 nm² of one glass, whose sites differ from each other and from other patches'.", "definition": "A binding energy is the energy that takes one electron out of that atom's core shell, with the other electrons relaxed and the nuclei held, as in the main line of an X-ray photoelectron spectrum (XPS). It counts from the clean face's vacuum level, with the substrate's own lines held where they are on the clean face, as spectra are aligned in practice. A measured spectrum counts from the sample's Fermi level, and so lies several eV lower, so it's the distances between the lines here, the substrate's included, that compare with one. A shift is this line less the other, so that a positive one is a higher binding energy. Its initial-state part is the change in the depth of the shell's Kohn–Sham level without a hole, and its final-state part is the rest, which is negative where the hole is better screened. Satellites, multiplets and vibrations are left out.", "method": "Plane-wave PAW DFT in VASP 6.6.1, in r²SCAN, HSE06 and PBEsol, all on that one structure, with a cutoff of 450 eV, real-space projectors, Gaussian smearing of 0.05 eV, the Γ point, and the Coulomb kernel cut off across the vacuum. The PAW files are O, Hf_sv_GW, H and P_GW. Each energy is the difference of two self-consistent total energies, with and without the hole (ΔSCF). The hole is spherical and has no spin, and the rest of the core is frozen. The runs have no spin. The electron leaves the slab. Our own classical correction turns the thin slab, with a hole in every cell, into a thick solid with one hole. It treats the hole as a charge in a layered dielectric (after Komsa and Pasquarello, Phys. Rev. Lett. 110, 095505, 2013), whose permittivity is the slab's own answer to a field in r²SCAN. With a hole the bands' fillings are held, with few or no empty bands, so VASP's warnings of too few bands and of their order are expected. The energy is minimised until a step gains under 3 meV, or for at most 16 steps (twice, if those still gain over 30), in PBEsol from the ground state's orbitals, and then in each other functional from the last one's. That aims at the state which grows out of the ground state, though where the hole pulls an empty level down, electrons can drift into it. Charges are Bader's, from critic2, and count the hole's own. They're only a rough guide to a shift, since a hole makes its atom's basin swell, and the border between two atoms of one element moves easily. So a species' gain of Bader electrons overstates what the hole draws from the slab, most of all where its atom is bonded to the surface. A bond here is a distance within about 0.4 Å of the sum of two covalent radii.", "scale": "The calculation gives only differences, so each functional is made to match one measured line of each element, which no shift depends on: P 2p3/2 at 137.04 eV in PH3 gas (our estimate from the 136.87 eV of Perry et al., 1974, on a later calibration); Hf 4f7/2 at 14.2 eV from the Fermi level in hafnium (as given by the X-Ray Data Booklet), with HSE06 made to match r²SCAN on HfCl4 gas instead; O 1s at 539.9 eV in H2O gas (as given by Ozaki et al., 2016). ", "known_errors": "Our lab check was on OH, water and small molecules on oxides, half of them on TiO₂. r²SCAN missed 14 measured shifts between two lines of one element in one sample by 0.30 eV on average, or 11% of their mean size (HSE06 by 0.31 eV and PBEsol by 0.29 eV), and by 1.1 at most, and had the right sign in 14 of the 14 of 0.2 eV or more. It missed 4 distances between lines of unlike elements by 0.34 eV on average, or 0.16% (HSE06 by 0.26 eV and PBEsol by 0.53 eV), and by 0.5 at most. That met our own marks. It had no case like this one, with such a species on this sort of substrate, so these values' errors may be larger. A transition metal's own line in a compound is less sure: r²SCAN missed 6 measured shifts of Ti, Cr, Fe and Co between gases by 0.45 eV on average, or 18% (HSE06 by 0.30 eV). The scale of Hf is set in a metallic crystal, and carries over to other materials less well. On such scales r²SCAN's binding energies of gases were off from measurements by -0.1 to +0.1 eV for Sn, -1.2 to -0.3 eV for Ti, -1.1 to -0.3 eV for Cr, +0.3 to +0.4 eV for Fe and +0.2 to +0.9 eV for Co (at most 0.3%), and no other element was tested. A distance between such a line and another element's has that error too, and shifts between like compounds should be surer. On the molecules by which we chose the PAW files, r²SCAN's shifts differed on average from those of all-electron PySCF, whose whole core relaxes, by 0.25 eV for P (7%; 6 molecules; 0.10 eV in the final-state part alone), 0.04 eV for Hf (2%; 3 molecules; 0.25 eV in the final-state part alone) and 0.03 eV for O (2%; 8 molecules; 0.05 eV in the final-state part alone). In tests on a few insulators and semiconductors, a line moved by 0.03 eV on average and 0.16 at most with the holes twice as far apart, at the same coverage (21 holes, in PBEsol); by 0.03 eV on average and 0.10 at most with a thicker slab (9 holes, in PBEsol); by 0.01 eV on average and 0.08 at most with a finer k-mesh (15 holes, in PBEsol); by 0.03 eV on average and 0.13 at most with a cutoff of 600 eV and exact projectors (9 holes, in r²SCAN). Between our thin slabs of one compound, the distance of the substrate's own lines from each other varies by up to about 0.4 eV (0.7 in SrTiO₃). No shift of a surface species from a free molecule was checked against measurements, and such a one also has the error of the face's vacuum level. The lines are for this coverage, and include the field of the species in the other cells. In three PBEsol tests outside metals, a quarter of the coverage moved a line by 0.14 to 0.37 eV, or 14 to 27% of the species' change to the vacuum level. A line also depends on its structure: bonds 0.02 Å shorter moved one molecule's Hf 4f by 0.22 eV.", "substrate": {"about": "Its own lines are of a hole on one atom near the clean slab's middle, which is only 6 Å under its outermost atoms, moved by their initial-state shifts to the mean of that element's atoms there.", "binding_energy_eV": {"Hf 4f7/2": {"r²SCAN": 20.53, "HSE06": 20.5, "PBEsol": 20.19}, "O 1s": {"r²SCAN": 534.35, "HSE06": 534.35, "PBEsol": 534.51}}, "standard_deviation_of_those_atoms'_levels_in_r²SCAN_eV": {"Hf": 0.2, "O": 0.3}, "electronic_permittivity_in_the_slab's_middle_in_r²SCAN": 4.4, "change_of_the_vacuum_level_from_the_clean_face's_in_r²SCAN_eV": -0.2}, "lines": [{"line": "P 2p3/2", "atom": "P1", "which_is": "P in PH3, bonded to 3 H, and to Hf of the surface", "atoms_like_it_with_itself": 1, "bond_lengths_ang": {"H": [1.41, 1.42, 1.42], "surface Hf": [2.98]}, "height_over_the_clean_face's_outermost_heavy_atom_ang": -1.1, "binding_energy_eV": {"r²SCAN": 136.0, "HSE06": 136.07, "PBEsol": 135.87}, "shifts": [{"from": "free PH3's P bonded to 3 H", "eV": {"r²SCAN": -1.04, "HSE06": -0.97, "PBEsol": -1.17}, "initial-state_part_in_r²SCAN_eV": 0.59, "final-state_part_in_r²SCAN_eV": -1.63}], "in_r²SCAN": {"bader_charge_without_and_with_the_hole_e": [1.44, 0.31], "species'_gain_of_bader_electrons_with_the_hole": 0.19, "correction_for_the_hole's_images_already_included_eV": 2.65}}, {"line": "Hf 4f7/2", "atom": "Hf2", "which_is": "surface Hf bonded to 6 O, and to P of the species", "atoms_like_it_with_itself": 1, "bond_lengths_ang": {"O": [1.99, 2.06, 2.08, 2.11, 2.22, 2.26], "species P": [2.98]}, "height_over_the_clean_face's_outermost_heavy_atom_ang": -3.3, "binding_energy_eV": {"r²SCAN": 20.75, "HSE06": 20.74, "PBEsol": 20.4}, "shifts": [{"from": "the substrate's own line", "eV": {"r²SCAN": 0.23, "HSE06": 0.24, "PBEsol": 0.21}, "initial-state_part_in_r²SCAN_eV": 0.18, "final-state_part_in_r²SCAN_eV": 0.05}], "in_r²SCAN": {"bader_charge_without_and_with_the_hole_e": [2.59, 2.72], "correction_for_the_hole's_images_already_included_eV": 2.36}}], "agreement_of_the_functionals": {"shifts_whose_sign_they_agree_on": 2, "shifts_whose_sign_they_disagree_on": 0, "their_mean_span": "0.11 eV, or 18% of the shifts' mean size"}, "clean_face's_top_atoms'_binding_energies_in_r²SCAN_eV": ["Hf bonded to 6 O, 3.3 Å deep: 20.79", "Hf bonded to 7 O, 3.3 Å deep: 20.74"], "structure": {"about": "In Å, with z along the outward normal. The atoms with lines are numbered, and the rest of the species and the slab's nearest atoms follow.", "cell_ang": [[11.045, 0.0, 0.0], [-0.301, 10.819, 0.0], [0.0, 0.0, 23.0]], "atoms": ["P1 0.00 0.00 0.00", "Hf2 -0.89 -1.85 -2.16", "H 0.15 -0.23 1.39", "H 1.26 0.62 -0.18", "H -0.76 1.19 0.11", "O -1.83 -2.35 -3.84", "O 0.03 -0.28 -3.14", "O 1.13 -2.31 -1.99", "O -2.37 -2.18 -0.70", "O -2.28 -0.12 -2.27", "O -0.57 -4.05 -2.51", "H -2.48 -3.12 -0.45", "O -0.54 2.68 -2.55", "O -3.79 0.78 0.25", "H 3.90 2.18 0.25", "O 2.15 1.15 -3.14", "H -3.69 0.75 1.20", "Hf 1.96 -0.94 -3.39", "O 2.97 3.04 -1.54", "Hf -1.14 -4.11 -4.61", "Hf -3.91 -0.68 -1.29", "Hf -1.34 1.13 -3.76", "O -2.93 3.29 -1.51", "O 4.57 1.58 -0.12", "H -3.16 3.16 1.59", "Hf 1.63 -4.23 -2.62", "Hf 4.08 1.32 -2.21", "O 3.79 -0.77 -2.29", "O 1.15 -1.84 -5.12"]}, "run_times": ["the ground state of a slab in VASP, in PBEsol and then r²SCAN and then HSE06, with its answer to a field (109 atoms): 3,304 s on 16 vCPUs (Intel Xeon).", "a core hole of a slab in VASP, in PBEsol and then r²SCAN and then HSE06, 2 runs (109 atoms): 1,347 to 1,443 s each on 16 vCPUs (AMD EPYC)."]}